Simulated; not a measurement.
{"formula": "SmS", "space_group": "Fm-3m", "property": "sound and Debye temperature", "units": {"longitudinal speed of sound": "km/s", "transverse speed of sound": "km/s", "Debye temperature": "K"}, "notes": ["The starting structure is a measured one from the Crystallography Open Database, with 2 atoms in the primitive cell.", "Our PAW files hold the 4f electrons of Sm in the core, as those of a trivalent ion, so its 4f moments and levels are left out unless a method treats that shell by name. The crystal may really hold Sm²⁺, and values for the trivalent ion would then be far off through no fault of the functionals.", "A method without structure_from relaxed the crystal itself. Its time sums all of its runs on this crystal, with any search of magnetic orders. A method with structure_from starts from that ground state, whose runs its time leaves out, and so does one with relaxed_again_from, which then relaxes the crystal by its own method. Runs on elements and free atoms, which many crystals share, are mostly left out too. Machines differ, so like runs' times can differ severalfold. K-points are counted before symmetry."], "notes_on_several_methods": [{"methods": ["B3LYP, from the polycrystal's moduli", "PBE0, from the polycrystal's moduli", "r²SCAN0, from the polycrystal's moduli", "r²SCANh, from the polycrystal's moduli"], "note": "With unscreened exchange a metal's shear constants may be further off."}], "caution": "Some of these results are doubtful; see the notes after them.", "calculated": {"the local density approximation": [], "GGAs": [], "GGAs with dispersion forces": [], "meta-GGAs": [], "hybrid functionals": []}, "notes_on_the_results": {"notes_on_several_methods": [{"methods": ["B3LYP, from the polycrystal's moduli", "HSE06+D3, from the polycrystal's moduli", "HSE06, from the polycrystal's moduli", "HSEsol, from the polycrystal's moduli", "PBE0, from the polycrystal's moduli", "r²SCAN0, from the polycrystal's moduli", "r²SCANh, from the polycrystal's moduli"], "note": "r²SCAN has next to no gap there, so that correction is rough."}]}}